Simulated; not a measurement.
{"formula": "Cs3Ce2TbS6", "space_group": "C2/m", "property": "relaxed structure and formation energy", "method": {"name": "r²SCAN+rVV10", "program": "our DFT code", "known_error": "On compounds with a large volume per atom in our tests, it missed measured formation enthalpies by 0.06 eV per atom and volumes by 1.7% on average. Its competing phases and elements may have used any of our builds. Put on one zero, their energies agreed within 0.13 meV per atom in nine of ten, but about one magnetic run in fifty ended in another state."}, "notes": ["A learned potential took the relaxation's first steps, and DFT finished it. No distortion of lower symmetry was looked for, except any that an order of spins or orbitals brings, so the crystal may be unstable against one.", "The hull is built from a list of measured and predicted phases of these elements, in the same method. Most of those were relaxed by a learned potential and then loosely by DFT, which in a few left the potential's cell as it was.", "A label such as Cs1 counts that element's sites, in the structure's order.", "The formation energy is relative to bcc Cs, fcc Ce, hcp Tb (taken without spin, though weak 5d moments would lower that metal by about 20 meV per atom in r²SCAN with 4f frozen) and orthorhombic S₈.", "Our list of phases has no other structure of this formula, so none was compared.", "Tb is calculated as trivalent, with its 4f electrons held in the core, so their moment and levels are left out. Its PAW file is pslibrary's, regenerated with an added f projector that was set by agreement with VASP.", "Holding 4f in the core leaves false steps in formation energy from one lanthanide to the next. The energy above the hull mostly cancels these steps. r²SCAN leaves the 4f electron of trivalent Ce at the Fermi level, which can make an insulator a metal. A partly filled 4f shell has several states in r²SCAN, and a calculation can end in one that is up to 0.1 eV per atom above the lowest. A frozen 4f shell overstates the lanthanides' contraction. In our r²SCAN tests against measured cells, insulators' volumes were typically 2% too large with Pr or Nd and 1 to 2% too small with Dy to Tm, against 0.5% too large with Y, La or Lu.", "Beside the open 4f shell of trivalent Ce, Eu or Yb, the gap in r²SCAN+rVV10 usually opens at the 4f levels, and was 4 to 8 times too narrow in our tests on five oxides.", "r²SCAN+rVV10 can choose the wrong magnetic order, or give one to a crystal that really has none.", "The moment on Ce is the spin alone, without the orbital moment, which opposes the spin and is usually larger."], "caution": "Some of these results are doubtful; see the notes after them.", "structure": {"cell": {"a": 7.269, "b": 12.59, "c": 8.38, "beta": 106.8}, "sites": [["Cs", "2a", 0, 0, 0], ["Cs", "4g", 0, 0.3323, 0], ["Ce", "4h", 0, 0.1666, 0.5], ["Tb", "2d", 0, 0.5, 0.5], ["S", "4i", 0.238, 0, 0.6866], ["S", "8j", 0.2241, 0.3379, 0.686]], "relaxed_in": "r²SCAN+rVV10", "before_relaxation": {"source": "a calculated one from the Alexandria database", "space_group": "C2/m", "cell": {"a": 7.321, "b": 12.68, "c": 8.42, "beta": 106.85}, "sites": [["Cs", "2a", 0, 0, 0], ["Cs", "4g", 0, 0.333, 0], ["Ce", "4h", 0, 0.1666, 0.5], ["Tb", "2d", 0, 0.5, 0.5], ["S", "4i", 0.2349, 0, 0.684], ["S", "8j", 0.2245, 0.3368, 0.6838]]}}, "values": {"formation_energy_eV_per_atom": -2.142, "energy_above_hull_meV_per_atom": 5, "band_gap_eV": 0.68, "gap_is_direct": true, "least_direct_gap_eV": 0.68, "density_g_per_cm3": 4.66, "volume_Å3_per_atom": 30.59, "magnetic_order_without_the_4f_moments_of_Tb": "antiferromagnetic", "kind_of_order_is_decided_in_this_method": false, "net_moment_without_the_4f_moments_of_Tb_μB_per_formula_unit": 0.0, "dimensions_of_bonding": 3, "is_polar": false, "nearest_neighbours_Å": {"Tb–S": 2.79, "Ce–S": 2.87, "Cs–S": 3.47}, "neighbours": {"Cs1": "6 S (4 at 3.47 and 2 at 3.54 Å)", "Cs2": "6 S (2 at 3.47, 2 at 3.48 and 2 at 3.53 Å)", "Ce": "6 S (4 at 2.87 and 2 at 2.88 Å) [CeS₆ octahedron, angles 83 to 95°]", "Tb": "6 S at 2.79 Å [TbS₆ octahedron, angles 86 to 94°]", "S1": "1 Tb at 2.79 Å, 2 Ce at 2.88 Å and 3 Cs (2 at 3.48 and 1 at 3.54 Å)", "S2": "1 Tb at 2.79 Å, 2 Ce at 2.87 Å and 3 Cs (2 at 3.47 and 1 at 3.53 Å)"}, "lowest_mixture_of_other_formulas": [{"formula": "CsCeS2", "space_group": "P6_3/mmc", "share_of_atoms": 0.667, "formation_energy_eV_per_atom": -2.132, "structure_is_by_analogy": true}, {"formula": "CsTbS2", "space_group": "P6_3/mmc", "share_of_atoms": 0.333, "formation_energy_eV_per_atom": -2.178, "structure_is_from": "the Materials Project"}], "energy_above_that_mixture_meV_per_atom": 5}, "notes_on_the_results": {"notes": ["Through its 6 S, Ce shares edges with 3 Ce and 3 Tb. Through its 6 S, Tb shares edges with 6 Ce. That count leaves out Cs.", "The magnetic order is undecided, since the lowest states are too close to rank with confidence.", "The gap depends on the order: in r²SCAN+rVV10 and on the same k-points, another state, with a net moment of 2.0 μB per formula unit, has a gap that is 0.09 eV narrower.", "The band gap is direct, at the zone-boundary point k = (0, 1, 0). The valence bands are as high at Γ, to within 0.01 eV. Here k is in the reciprocal axes of the conventional cell."]}, "run_times": {"relaxation_and_ground_state": ["The learned potential PET-OMat, first guess at the structure, which DFT may not use (12 atoms): 11 s on 4 vCPUs (Intel Xeon).", "Our DFT code, r²SCAN+rVV10 single point, 5 runs (12 atoms, spin-polarised): from 69 s (32 k-points, light settings) to 2.3 min (24 k-points) on 4 vCPUs (Intel Xeon), summing to 8.8 min.", "Our DFT code, r²SCAN+rVV10 single point, 11 runs (spin-polarised): from 11 s (12 atoms, 42 k-points, light settings) to 60 s (12 atoms, 100 k-points) on 16 vCPUs, summing to 6.0 min.", "Our DFT code, r²SCAN+rVV10 relaxation (12 atoms, 48 k-points, spin-polarised, 4 steps): 1.8 min on 16 vCPUs (Intel Xeon).", "Our DFT code, r²SCAN+rVV10 single point (12 atoms, 32 k-points, light settings): 15 s on 4 vCPUs (Intel Xeon).", "Our DFT code, r²SCAN+rVV10 single point, 4 runs (24 atoms, 18 k-points, spin-polarised, light settings): 19 to 37 s each on 16 vCPUs (Intel Xeon), summing to 1.9 min.", "Our DFT code, r²SCAN+rVV10 single point with band energies, 3 runs (12 atoms, 100 k-points, spin-polarised): from 61 s (bands at 30 k-points) to 6.1 min (bands at 34 k-points) on 16 vCPUs (Intel Xeon), summing to 9.2 min.", "Together these used 5.7 vCPU-hours."]}}